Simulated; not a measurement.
{"formula": "In4Se3S", "space_group": "Pmn2_1", "property": "Bader charges", "method": {"name": "r²SCAN+rVV10, with Bader's analysis of the density", "program": "our DFT code", "known_error": "In our tests on over 100 crystals, our DFT code's and VASP's mean charges of an element differed by 0.01 e in the median, and by about 0.3 e at most, in perchlorates, where our DFT code's match a calculation with all the electrons."}, "notes": ["Sites are numbered by element in the order of the structure's list, and are given only where an element's atoms differ by 0.05 e or more.", "A Bader charge is not an oxidation state: in a salt it's usually smaller, and in an alloy it also counts how the atoms share the space.", "Our own script averages the atoms' charges, and gives any maximum of the density on a bond between two like atoms of a non-metal or metalloid to those atoms."], "caution": "The crystal's structure or ground state is in some doubt; see the notes after the results.", "structure": {"cell": {"a": 8.095, "b": 9.687, "c": 6.522}, "sites": [["In", "2a", 0, 0.1158, 0], ["In", "2a", 0, 0.8678, 0.4914], ["In", "4b", 0.2222, 0.3385, 0.4427], ["Se", "2a", 0, 0.8589, 0.8934], ["Se", "4b", 0.2425, 0.2735, 0.892], ["S", "2a", 0, 0.1121, 0.3845]], "relaxed_in": "r²SCAN+rVV10", "starting_structure": "a calculated one from the Alexandria database"}, "values": {"mean_charges_e": {"In": 0.9, "Se": -0.86, "S": -1.02}, "charges_of_unlike_sites_e": {"In1": 1.18, "In2": 1.19, "In3": 0.62}, "mean_basin_volumes_Å3": {"In": 27.7, "Se": 36.8, "S": 30.4}}, "ground_state": {"method": "r²SCAN+rVV10", "program": "our DFT code", "energy_above_hull_meV_per_atom": 139, "magnetic_order": "none"}, "notes_on_the_results": {"notes": ["The remaining notes are on the crystal's structure and ground state.", "At its size, the gap in r²SCAN+rVV10 is typically 20 to 40% too narrow, by our tests, and can be under half the real one."]}, "run_times": {"this_property": ["Our DFT code, r²SCAN+rVV10 single point with Bader charges (16 atoms, 72 k-points): 93 s on 4 vCPUs (AMD EPYC)."]}}